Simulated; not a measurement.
{"formula": "Mg3HgSe4", "space_group": "P-43m", "property": "Seebeck coefficient against doping and temperature", "of": {"carriers": "electrons"}, "method": {"name": "Boltzmann equation at a constant relaxation time, on r²SCAN's bands with spin–orbit coupling and without rVV10", "program": "The DFT code and BoltzTraP2 26.3.1", "known_error": "In our only tests with gaps over 1 eV in r²SCAN, on three oxides and TiCoSb, whose gaps reach 2.2 eV, it fell short of all 14 measured coefficients, typically by a third."}, "notes": ["BoltzTraP2 interpolated the bands from 70 k-points that symmetry leaves distinct, and misses further points near the edges by about 1 meV.", "Each mass is that of one parabolic band with as many electrons and the same conductivity or Seebeck coefficient.", "While one sign of carrier conducts, the coefficient depends on how the relaxation time changes with energy, and not on its length. The second set of values has scattering in proportion to the density of states, which in doped crystals missed measurements by more, nearly always falling short, and sometimes had the wrong sign.", "Doping only moves the Fermi level in the static crystal's bands, which is crude at 10²¹ per cm³. Phonon drag and polarons are left out, and whether the crystal can be so doped or so heated isn't calculated.", "The remaining notes are on the crystal's structure and ground state.", "The gap in r²SCAN+rVV10 is typically 20 to 30% too narrow, by our tests.", "With spin–orbit coupling a gap in r²SCAN+rVV10 is usually too narrow, so it needn't be nearer the real one than the gap without."], "caution": "Some of these results are doubtful; see the notes after them.", "values": {"net_doping_per_cm3": [1e+18, 1e+19, 1e+20, 1e+21], "seebeck_coefficient_microvolt_per_K": {"300 K": [-272, -106, -31, null], "600 K": [-363, -179, -65, null], "900 K": [-422, -233, -98, null]}, "seebeck_coefficient_with_scattering_by_density_of_states_microvolt_per_K": {"300 K": [-221, -69, -1, null], "600 K": [-307, -127, -11, null], "900 K": [-358, -170, -27, null]}, "conductivity_over_relaxation_time_1e18_per_ohm_m_s": {"300 K": [0.15, 1.4, 11, null], "600 K": [0.14, 1.4, 11, null], "900 K": [0.13, 1.3, 10, null]}, "fermi_level_above_the_conduction_band_bottom_eV": {"300 K": [-0.01, 0.09, 0.37, null], "600 K": [-0.08, 0.06, 0.35, null], "900 K": [-0.18, 0.02, 0.33, null]}, "conductivity_mass_in_electron_masses": {"300 K": [0.18, 0.19, 0.26, null], "600 K": [0.2, 0.21, 0.26, null], "900 K": [0.21, 0.22, 0.27, null]}, "seebeck_mass_in_electron_masses": {"300 K": [0.17, 0.18, 0.22, null], "600 K": [0.18, 0.18, 0.24, null], "900 K": [0.19, 0.2, 0.25, null]}, "highest_power_factor_over_relaxation_time_1e10_W_per_m_K2_s": {"300 K": 1.7, "600 K": 5.7, "900 K": 12}, "doping_at_that_power_factor_per_cm3": {"300 K": 7e+18, "600 K": 2e+20, "900 K": 2e+20}, "seebeck_coefficient_at_that_power_factor_microvolt_per_K": {"300 K": -131, "600 K": -55, "900 K": -77}, "with_a_coefficient_of_at_least_100_microvolt_per_K": {"highest_power_factor_over_relaxation_time_1e10_W_per_m_K2_s": {"600 K": 4.6, "900 K": 10}, "doping_at_that_power_factor_per_cm3": {"600 K": 2e+19, "900 K": 9e+19}, "seebeck_coefficient_at_that_power_factor_microvolt_per_K": {"600 K": -130, "900 K": -101}}, "gap_of_these_bands_eV": 1.76}, "structure": {"cell": {"a": 5.979}, "sites": [["Mg", "3c", 0, 0.5, 0.5], ["Hg", "1a", 0, 0, 0], ["Se", "4e", 0.2575, 0.2575, 0.2575]], "relaxed_in": "r²SCAN+rVV10", "starting_structure": "a calculated one, made by putting other elements into a structure from the Materials Project or the Crystallography Open Database and relaxing it with the learned potential PET-OMat"}, "ground_state": {"method": "r²SCAN+rVV10", "program": "dft", "energy_above_hull_meV_per_atom": 31, "magnetic_order": "none"}, "notes_on_the_results": {"notes": ["The bands have a gap of 1.76 eV, against a gap of 1.87 eV without spin–orbit coupling.", "Within 0.3 eV of their bottom, the conduction bands have minima at Γ (one valley).", "A null Seebeck coefficient at one doping is where the Fermi level would lie over 0.5 eV beyond the gap, which wasn't calculated.", "The highest power factor is sought among the dopings of 10¹⁷ to 10²¹ per cm³ that give the coefficient the carriers' own sign, and leave the Fermi level within 0.5 eV of the gap. At 600 and 900 K it is still rising at one of those limits. At 600 and 900 K its coefficient is under 100 μV/K in size, so the carriers' own conduction of heat would leave a poor thermoelectric."]}, "run_times": {"this_property": ["r²SCAN single point, 2 runs (8 atoms): 7 s (54 k-points) and 8 s (256 k-points) on 4 vCPUs.", "r²SCAN single point with band energies, 2 runs (8 atoms, 54 k-points): 6 s (bands at 2 k-points) and 9 s (bands at 19 k-points) on 4 vCPUs.", "r²SCAN+SOC single point with band energies, 3 runs (8 atoms, 54 k-points): from 7 s (bands at 20 k-points) to 20 s (bands at 63 k-points) on 16 vCPUs (AMD EPYC), summing to 38 s.", "BoltzTraP2, band interpolation and Boltzmann transport (8 atoms, 18 bands, 70 irreducible k-points): 6 s on 4 vCPUs (AMD EPYC).", "BoltzTraP2, band interpolation and search for valleys (8 atoms, 18 bands, 70 irreducible k-points): 2 s on 4 vCPUs (AMD EPYC).", "Together these used 13 vCPU-minutes."]}}